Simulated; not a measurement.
{"formula": "NaNp5S8", "space_group": "I-4", "property": "effective masses", "method": {"name": "r²SCAN without spin–orbit coupling or phonons, as the bare bands' conductivity masses, averaged over each edge's carriers at 300 K", "program": "The DFT code and BoltzTraP2 26.3.1"}, "notes": ["A carrier's mass is the harmonic mean over directions.", "The distance to the next band is the least at one k-point, among the states within 0.1 eV of the edge.", "The masses are averaged over magnetic domains.", "The moments are held in their order, which a real crystal may have lost at 300 K. Another order, even of nearly the same energy, can halve or double a heavy mass.", "In reality an actinide's 5f bands are much changed by spin–orbit coupling and by correlation, which are left out, so the figures for any edge that is made of them are only a rough guide.", "The remaining notes are on the crystal's structure and ground state.", "A partly filled 5f shell has several states in r²SCAN, and a calculation can end in one that is up to 0.1 eV per atom above the lowest, with another gap and another ranking of the magnetic orders.", "The ground state's moments on neptunium are the spins alone, without the orbital moments that spin–orbit coupling brings. The real moments on neptunium, and their order, may be quite different, or they may vanish.", "r²SCAN puts the filled 5f levels of neptunium too high and the empty ones too low, so the real gap may be much wider than r²SCAN's.", "With spin–orbit coupling a gap in r²SCAN is usually too narrow, so it needn't be nearer the real one than the gap without.", "r²SCAN can choose the wrong magnetic order, or give one to a crystal that really has none."], "caution": "Some of these results are doubtful; see the notes after them.", "structure": {"cell": {"a": 8.524, "c": 8.527}, "sites": [["Na", "2a", 0, 0, 0], ["Np", "2c", 0, 0.5, 0.25], ["Np", "8g", 0.1324, 0.252, 0.6281], ["S", "8g", 0.0748, 0.3284, 0.9494], ["S", "8g", 0.0759, 0.1802, 0.3095]], "relaxed_in": "r²SCAN", "starting_structure": "a calculated one from the Alexandria database"}, "values": {"electron_mass_mₑ": 4.6, "electron_masses_by_direction_mₑ": {"in the ab plane": 5.5, "along c": 3.5}, "electron_density_of_states_mass_mₑ": 3.9, "effective_density_of_conduction_states_at_300_K_per_cm3": 2e+20, "distance_to_the_next_conduction_band_of_its_spin_eV": 0.0, "hole_mass_mₑ": 13, "hole_masses_by_direction_mₑ": {"in the ab plane": 22, "along c": 6.8}, "hole_density_of_states_mass_mₑ": 8.4, "effective_density_of_valence_states_at_300_K_per_cm3": 6.1e+20, "distance_to_the_next_valence_band_of_its_spin_eV": 0.04}, "ground_state": {"method": "r²SCAN", "program": "dft", "energy_above_hull_meV_per_atom": 11, "magnetic_order": "antiferromagnetic"}, "notes_on_the_results": {"notes": ["Spin–orbit coupling, which is left out, takes much of r²SCAN's gap, so the real masses may be far from these, and even several times lighter.", "The gap of these bands, 1.01 eV, is well under HSE06's, 1.92, so their edges may be other states than the real ones, or have other shapes.", "The magnetic cell is twice as large as the crystal's primitive cell. That folds the bands, so the next band can be the same one, brought from another wavevector.", "The remaining notes are on the crystal's structure and ground state.", "In its magnetic order, a distortion shifts atoms by up to 0.03 Å, which is averaged out in the structure that is given.", "The ground state's band edges weren't searched for again with spin–orbit coupling, so its gap with that may be too wide."], "on_the_method": {"known_error": "We have no test on magnets or on bands as narrow as its electrons' and holes', whose masses depend strongly on the functional, and whose real carriers often hop as small polarons."}}, "run_times": {"this_property": ["r²SCAN single point with band energies, 5 runs (28 atoms, 60 k-points, spin-polarised): from 9.7 min (bands at 30 k-points) to 28 min (bands at 320 k-points) on 16 vCPUs, summing to 95 min.", "BoltzTraP2, band interpolation and Boltzmann transport (28 atoms, 42 bands, 274 irreducible k-points): 7 s on 4 vCPUs (AMD EPYC).", "Together these used 25 vCPU-hours."]}}